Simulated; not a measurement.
{"formula": "Al2(CN2)3", "space_group": "R-3c", "property": "point defect", "of": {"defect": "Si on N's site"}, "method": {"name": "HSE06 supercell at one k-point, with the atoms held where r²SCAN left them after a search in PBEsol, and corrected for its size", "program": "VASP 6.6.1, with our DFT code for the band gap and the permittivities, and pydefect 0.10.1 for the correction"}, "notes": ["Charges from +3 to −1 were calculated, in a supercell of 88 atoms whose images lie 10.9 Å apart. There, at one mean-value k-point, away from Γ, VASP relaxed 16 defect structures with PBEsol, and then, with r²SCAN, the best at each charge that the defect held. A relaxation stops, often at its first step in the second functional, once it is predicted to gain under 4 meV more in the first or 8 meV in the second, and that gain is counted. One that runs out of steps may have up to 50 meV left. The size correction (after Kumagai and Oba) uses a static permittivity of 5.9 to 14.1 by axis.", "The remaining notes are on the crystal's structure and ground state.", "The gap in r²SCAN is typically 20 to 30% too narrow, by our tests."], "caution": "Some of these results are doubtful; see the notes after them.", "structure": {"cell": {"a": 5.429, "c": 27.472}, "sites": [["Al", "12c", 0, 0, 0.1652], ["C", "18e", 0.3137, 0, 0.25], ["N", "36f", 0.001, 0.3874, 0.54]], "relaxed_in": "r²SCAN", "starting_structure": "a calculated one from the Alexandria database"}, "values": {"host_band_gap_eV": 4.17, "stable_charges": [3, 1, 0, -1], "further_charges_may_be_stable": true, "transition_levels": [{"charges": "+3/+1", "above_valence_band_eV": 2.34, "below_conduction_band_eV": 1.84}, {"charges": "+1/0", "above_valence_band_eV": 2.6, "below_conduction_band_eV": 1.57}, {"charges": "0/-1", "above_valence_band_eV": 3.11, "below_conduction_band_eV": 1.07}]}, "ground_state": {"method": "r²SCAN", "program": "our DFT code", "energy_above_hull_meV_per_atom": 70, "magnetic_order": "none"}, "notes_on_the_results": {"notes": ["VASP then ran HSE06 on five of the defect's structures and on the perfect cell, with the atoms held. Those are the states that were stable in r²SCAN or might become so, and the hybrid hasn't tested any other charge. The valence-band top is the perfect cell's highest level, moved by r²SCAN's step from its k-point to the true top, and the gap of 4.2 eV is HSE06's by our DFT code.", "As the Fermi level rises through the gap, the defect's charge goes from +3 to +1, then 0, then −1. (+3/+1) lies 2.34 eV above the valence-band top and 1.84 eV below the conduction-band bottom. It takes more than one electron at once (negative U), and there the charge +2 lies 0.21 eV higher. (+1/0) lies 2.60 eV above the valence-band top and 1.57 eV below the conduction-band bottom. (0/−1) lies 3.11 eV above the valence-band top and 1.07 eV below the conduction-band bottom.", "Counting from the valence-band top, the study from r²SCAN's energies, in the same gap, has (+3/+1) at 2.30 eV; (+1/0) at 2.42 eV; (0/−1) at 3.13 eV.", "At a charge of −1, it has 1 C at 1.69 Å and 2 Al at 2.37 to 2.41 Å, where N had 1 C at 1.22 Å and 2 Al at 1.98 to 2.04 Å, and lies 0.9 Å off the site. At a charge of 0, with one unpaired electron and 57% of the atoms' spin on one Si and one N, it has 1 C at 1.72 Å and 2 Al at 2.51 to 2.54 Å, where N had 1 C at 1.22 Å and 2 Al at 1.98 to 2.04 Å, and lies 1.1 Å off the site. At a charge of +1, it has 1 C at 1.88 Å and 2 N at 1.90 to 2.04 Å, where N had 1 C at 1.22 Å (of which 1 C is now 2.58 Å away), and lies 2.1 Å off the site. At a charge of +3, it has 3 N at 1.92 to 2.00 Å, where N had 1 C at 1.22 Å (of which 1 C is now 2.75 Å away), and lies 2.4 Å off the site.", "At a charge of +1, HSE06 leaves a force of 0.8 eV/Å, net of any in the perfect cell, on an atom, so that state might gain up to some tenths of an eV by relaxing.", "No charge more positive than +3 was calculated, though it may reach one, so a level may be missing. At a charge of +1 and +3 it has moved so far that it is really an interstitial beside a vacancy. Only the nearest neighbours are listed, so longer bonds may be left out.", "HSE06 often makes so wide a gap too narrow, by a few tenths of an eV or, in the widest, by over 2 eV, so levels may lie further from one edge or both than is given, and one just inside the true gap may be missed."], "on_the_method": {"known_error": "Only two deep acceptors' levels were checked, which were 0.06 and 0.13 eV deeper than measured."}}, "run_times": {"this_property": ["Our DFT code, r²SCAN single point (22 atoms, 49 k-points): 4 s on 4 vCPUs (AMD EPYC 9R45).", "Our DFT code, HSE06 single point with band energies (22 atoms, 25 k-points, bands at 2 k-points): 28 s on 16 vCPUs (AMD EPYC).", "Our DFT code, r²SCAN single point with band energies (22 atoms, 108 k-points, bands at 4 k-points): 8 s on 4 vCPUs (AMD EPYC).", "Our DFT code, r²SCAN DFPT Γ-point phonons, permittivity and Born charges with their ground state (22 atoms, 49 k-points, further k-points of its own for the field's response): 25 s on 16 vCPUs (AMD EPYC).", "pydefect, finite-size charge corrections, 21 runs: 2 to 3 s each on 4 vCPUs (AMD EPYC), summing to 50 s.", "Its runs, timed or not, include those on the perfect crystal, and the semilocal search for the defect's structures."]}}